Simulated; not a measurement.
{"formula": "CaCrFeP2", "space_group": "I-4m2", "property": "relaxed structure and formation energy", "method": {"name": "r²SCAN", "program": "dft", "known_error": "On magnetic metals in our tests, it missed measured formation enthalpies by 0.08 eV per atom and volumes by 2% on average. Its competing phases and elements may have used any of our builds. Put on one zero, their energies agreed within 0.13 meV per atom in nine of ten, but about one magnetic run in fifty ended in another state."}, "notes": ["A learned potential took the relaxation's first steps, and DFT finished it. No distortion of lower symmetry was looked for, except any that an order of spins or orbitals brings, so the crystal may be unstable against one.", "The hull is built from a list of measured and predicted phases of these elements, in the same method. Most of those were relaxed by a learned potential and then loosely by DFT, which in a few left the potential's cell as it was.", "In our tests the cohesive energies of 22 transition metals missed by 0.4 eV per atom on average, and a compound carries its elements' errors in proportion.", "The states at the Fermi level are averaged over about 0.1 eV.", "Our list of phases has no other structure of this formula, so none was compared.", "r²SCAN puts the magnetic metals Cr, Fe and Co too low in energy beside many of their compounds, so one that has been made can seem unstable, most of all where that element is among its competing phases. In our tests, the formation energies of CoSb, Co₂P, Zr₂Co, HfCo₂, FeGe, FeSi and Cr₃Si lay about 0.1 to 0.2 eV per atom above measured ones, but those of Pt's alloys with Cr or Fe (CrPt₃, FePt, FePt₃ and Fe₃Pt) lay about as far below.", "r²SCAN can give a metal moments that are too large, or that the real one lacks, and can choose the wrong order."], "values": {"formation_energy_eV_per_atom": -0.745, "energy_above_hull_meV_per_atom": 74, "cohesive_energy_eV_per_atom": 4.15, "band_gap_eV": 0.0, "states_at_fermi_level_per_eV_per_atom": 0.21, "unenhanced_sommerfeld_coefficient_mJ_per_K2_per_mol_of_atoms": 0.49, "density_g_per_cm3": 4.23, "volume_Å3_per_atom": 16.48, "magnetic_order": "antiferromagnetic", "kind_of_order_is_decided_in_this_method": true, "net_moment_μB_per_formula_unit": 0.0, "dimensions_of_bonding": 3, "is_polar": false, "nearest_neighbours_Å": {"Cr–P": 2.32, "Fe–P": 2.32, "Ca–P": 3.13}, "neighbours": {"Ca": "8 P at 3.13 Å [distorted CaP₈ cube]", "Cr": "4 P at 2.32 Å and 4 Fe at 2.78 Å [CrP₄ tetrahedron, angles 106 to 116°]", "Fe": "4 P at 2.32 Å and 4 Cr at 2.78 Å [FeP₄ tetrahedron, angles 106 to 116°]", "P": "2 Cr at 2.32 Å, 2 Fe at 2.32 Å and 4 Ca at 3.13 Å"}, "shortest_distances_of_other_pairs_Å": {"Ca–Cr": 3.32, "Ca–Fe": 3.32, "Ca–Ca": 3.93, "Cr–Cr": 3.93, "Fe–Fe": 3.93}, "lowest_mixture_of_other_formulas": [{"formula": "CrFeP", "space_group": "Pnma", "share_of_atoms": 0.6, "formation_energy_eV_per_atom": -0.511, "structure_is_from": "the Materials Project"}, {"formula": "CaP", "space_group": "P-62m", "share_of_atoms": 0.4, "formation_energy_eV_per_atom": -1.283, "structure_is_from": "the Materials Project"}], "energy_above_that_mixture_meV_per_atom": 74}, "structure": {"cell": {"a": 3.928, "c": 10.682}, "sites": [["Ca", "2a", 0, 0, 0], ["Cr", "2c", 0, 0.5, 0.25], ["Fe", "2d", 0, 0.5, 0.75], ["P", "4e", 0, 0, 0.3647]], "relaxed_in": "r²SCAN", "before_relaxation": {"source": "a calculated one from the Alexandria database", "space_group": "I-4m2", "cell": {"a": 3.861, "c": 10.149}, "sites": [["Ca", "2a", 0, 0, 0], ["Cr", "2c", 0, 0.5, 0.25], ["Fe", "2d", 0, 0.5, 0.75], ["P", "4e", 0, 0, 0.3689]]}}, "notes_on_the_results": {"notes": ["Through its 8 P, Ca shares faces with 4 Ca, edges with 4 Ca, 4 Cr and 4 Fe, and corners with 8 Cr and 8 Fe. Through its 4 P, Cr shares edges with 4 Ca and 4 Fe, and corners with 8 Ca and 4 Cr (Cr–P–Cr 116°). Through its 4 P, Fe shares edges with 4 Ca and 4 Cr, and corners with 8 Ca and 4 Fe (Fe–P–Fe 116°).", "The formation energy is relative to fcc Ca, antiferromagnetic bcc Cr, ferromagnetic bcc Fe and black P (measured enthalpies usually start from red P or else from white P, which lies higher).", "Its electrons could fill whole bands, but these overlap the next by at least 0.76 eV."]}, "run_times": {"relaxation_and_ground_state": ["The learned potential PET-OMat, first guess at the structure, which DFT may not use (5 atoms): 8 s on 4 vCPUs (Intel Xeon).", "r²SCAN single point, 24 runs: from 8 s (5 atoms, 576 k-points, light settings) to 37 s (10 atoms, 288 k-points, spin-polarised, light settings) on 4 vCPUs (AMD EPYC), summing to 7.4 min.", "r²SCAN single point, 5 runs (spin-polarised): from 11 s (10 atoms, 288 k-points, light settings) to 28 s (20 atoms, 144 k-points, light settings) on 16 vCPUs (AMD EPYC), summing to 82 s.", "r²SCAN relaxation, 5 runs (5 atoms, 512 k-points, spin-polarised): from 18 s (2 steps) to 35 s (8 steps) on 4 vCPUs (AMD EPYC), summing to 2.2 min.", "r²SCAN relaxation, 2 runs (10 atoms, 256 k-points, spin-polarised): 14 s (2 steps) and 22 s (7 steps) on 16 vCPUs (AMD EPYC).", "r²SCAN single point with band energies (10 atoms, 600 k-points, bands at 146 k-points, spin-polarised): 27 s on 16 vCPUs (AMD EPYC).", "Together these used 77 vCPU-minutes."]}}